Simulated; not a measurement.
{"material": "Pt₃Zn on GaN(0001)", "family": "contacts to nitride semiconductors", "design": {"semiconductor": "GaN", "face": "(0001)", "contact": "Pt3Zn"}, "name": "Pt₃Zn on GaN(0001)", "semiconductor": "GaN", "semiconductor_face": "(0001)", "contact": "Pt3Zn", "contact_structure": "relaxed from COD 1522607", "contact_space_group": "Pm-3m", "spin": "none, so any magnetic order is left out", "terminating_element": null, "segregated_element": null, "method": "Periodic cells of alternating semiconductor and contact, each with two interfaces and its own orientation of the contact, which takes the strain. The learned potential PET-MAD chose each cell's endings and arrangement. Our DFT code then relaxed all but the semiconductor's middle in r²SCAN (PAW, 480 eV). A barrier joins r²SCAN's Fermi level to the bulk's HSE06 band edges through the electrostatic potential in that middle, with spin–orbit coupling in the valence edge. It is the named face's, and the interface energy is the mean of that face's and the opposite one's. The interface energy is against the bulk semiconductor and the strained contact, whose strain energy is the learned potential's, at the chemical potentials given, and against the pure element for any added atoms. A relaxation has settled once its forces are under 0.12 eV/Å and the next step promises under 0.03 eV, or once they are under 0.35 eV/Å and two steps have gained under 0.03 eV.", "check_against_measurements": {"summary": "This method failed its comparison with measurements on such contacts. Against published electron barriers of 13 contacts on GaN and AlN, it was 1.16 eV off (root mean square), though studies of n-type and p-type layers differ by more than that among themselves. Within one study, the difference between two contacts was 1.00 eV off, which is worse than the 0.42 eV of predicting none. AlGaN₂, BN, most compounds and interface energies are unchecked. That comparison came before the search was made to favour stoichiometric faces, and a rerun of most of its cases was still worse than predicting none. The calculated gaps of GaN and AlN are 3.15 and 5.61 eV, against a measured 3.43 (Liu et al., MRS Proceedings) and 6.02 (Physical Review B 82, 075208, 2010). So these values are this method's, and aren't known to be a real contact's.", "properties": {}}, "notes": ["on this polar face the barrier is rough, as the potential's slope in the semiconductor's middle is followed in a straight line to the face", "every interface is clean and at 0 K; the search lets the outer 3 to 4 Å of each crystal mix, which for a reactive metal can take up most or all of the contact, as that may be only 11 Å thick", "the search is short and can miss the lowest arrangement, and the barriers have no image lowering or band bending", "the k-mesh is shifted to leave out the zone's centre, so states at a band's very edge aren't sampled; a negative barrier means that the Fermi level lies in the band, and its size is rough", "VASP supplied the band edges' small steps from the k-mesh to the true extrema, and the spin–orbit shift", "the search could add or remove outer atoms, so the element that meets the contact needn't be the one that usually ends this face"], "electron_barrier_eV": 1.46, "hole_barrier_eV": 1.69, "hse06_band_gap_eV": 3.15, "interface_energy_J_per_m2": 0.7, "values_are": "means over the cells", "cells_without_a_result": 0, "barrier_standard_error_eV": 0.19, "barrier_standard_error_is": "from the 0.27 eV by which such a contact's cells usually scatter", "chemical_potentials_against_the_elements_eV": {"Ga": -0.65, "N": -0.65, "Pt": -0.24, "Zn": -0.73}, "cells": [{"contact_face": "(111)", "contact_strains_percent": [0.2, 0.2], "area_angstrom2": 26.4, "formula": "Ga26N24Pt18Zn6", "electron_barrier_eV": 1.43, "hole_barrier_eV": 1.72, "interface_energy_J_per_m2": 0.73, "rough_electron_barrier_at_the_opposite_face_eV": 1.98, "k_mesh": [6, 6, 1], "largest_force_eV_per_angstrom": 0.05, "relaxation_settled": true, "thickest_mixed_layer_angstrom": 0.0, "contact_atoms": 24, "contact_atoms_over_3.6_angstrom_from_the_semiconductors": 17, "structure_from_the_learned_potential": {"lattice_angstrom": [[0.0, 5.523, 0.0], [-4.783, -2.761, 0.0], [-1.603, 0.91, 36.337]], "species": ["Zn", "Pt", "Pt", "Pt", "Zn", "Pt", "Pt", "Pt", "Ga", "Ga", "N", "N", "N", "Ga", "Ga", "Ga", "N", "N", "N", "Ga", "Ga", "Ga", "N", "N", "N", "Ga", "Ga", "Ga", "N", "N", "N", "Ga", "Ga", "Ga", "N", "N", "N", "Ga", "Ga", "Ga", "N", "N", "N", "Ga", "Ga", "Ga", "N", "N", "N", "Ga", "Ga", "Ga", "N", "N", "N", "Ga", "Ga", "Ga", "Pt", "Pt", "Pt", "Zn", "Pt", "Pt", "Pt", "Zn", "Zn", "Pt", "Pt", "Pt", "Zn", "Pt", "Pt", "Pt"], "cartesian_positions_angstrom": [[-1.59, -0.917, -14.18], [-3.983, -2.297, -14.193], [-1.586, 1.842, -14.194], [-3.984, 0.457, -14.189], [-3.186, 1.843, -12.012], [-0.786, 3.223, -11.838], [-0.803, 0.464, -11.839], [-3.187, -0.93, -11.839], [-1.591, -0.922, -9.956], [-4.781, -0.924, -9.961], [-1.591, 4.602, -8.084], [-4.78, -0.92, -8.09], [-3.186, 1.841, -8.078], [-4.724, 2.728, -7.462], [-3.185, 0.065, -7.463], [-1.648, 2.731, -7.461], [-3.187, -0.01, -5.505], [-0.008, 0.006, -5.505], [-1.583, 2.766, -5.504], [0.002, 1.842, -4.868], [-1.592, -0.92, -4.869], [-3.187, 1.842, -4.88], [0.0, 1.841, -2.917], [-1.594, -0.92, -2.917], [-3.188, 1.841, -2.917], [-3.188, 0.0, -2.277], [0.0, 0.0, -2.277], [-1.594, 2.761, -2.277], [-3.188, 0.0, -0.32], [0.0, 0.0, -0.32], [-1.594, 2.761, -0.32], [0.0, 1.841, 0.32], [-1.594, -0.92, 0.32], [-3.188, 1.841, 0.32], [0.0, 1.841, 2.277], [-1.594, -0.92, 2.277], [-3.188, 1.841, 2.277], [-3.188, 0.0, 2.917], [0.0, 0.0, 2.917], [-1.594, 2.761, 2.917], [-3.19, -0.001, 4.875], [-0.001, -0.001, 4.872], [-1.596, 2.76, 4.866], [-0.006, 1.842, 5.509], [-1.594, -0.925, 5.509], [-3.186, 1.844, 5.509], [-1.594, 4.591, 7.462], [-0.012, 1.842, 7.462], [-3.184, 1.847, 7.462], [-3.191, -0.001, 8.075], [-0.003, -0.0, 8.091], [-1.597, 2.761, 8.131], [-3.192, -0.002, 10.009], [-0.004, -0.002, 10.038], [-1.599, 2.759, 10.125], [-4.752, -0.933, 10.724], [-1.605, -0.887, 10.725], [-3.219, 1.814, 10.725], [-4.074, -1.326, 13.104], [-1.618, -0.111, 13.107], [-3.896, 1.409, 13.104], [-1.6, 2.759, 13.248], [-0.834, 1.344, 15.43], [-3.2, 2.792, 15.43], [-0.763, 4.116, 15.434], [-3.194, -0.009, 15.391], [-4.788, -2.771, 17.656], [-4.789, -0.007, 17.669], [-2.4, -1.396, 17.67], [-2.392, 1.366, 17.671], [-1.599, 2.751, 19.915], [-1.598, -0.021, 19.893], [-3.984, 1.374, 19.892], [-4.0, -1.391, 19.892]]}, "structure_relaxed_in_r2scan": {"lattice_angstrom": [[0.0, 5.523, 0.0], [-4.783, -2.761, 0.0], [-1.587, 0.922, 36.303]], "species": ["Zn", "Pt", "Pt", "Pt", "Zn", "Pt", "Pt", "Pt", "Ga", "Ga", "N", "N", "N", "Ga", "Ga", "Ga", "N", "N", "N", "Ga", "Ga", "Ga", "N", "N", "N", "Ga", "Ga", "Ga", "N", "N", "N", "Ga", "Ga", "Ga", "N", "N", "N", "Ga", "Ga", "Ga", "N", "N", "N", "Ga", "Ga", "Ga", "N", "N", "N", "Ga", "Ga", "Ga", "N", "N", "N", "Ga", "Ga", "Ga", "Pt", "Pt", "Pt", "Zn", "Pt", "Pt", "Pt", "Zn", "Zn", "Pt", "Pt", "Pt", "Zn", "Pt", "Pt", "Pt"], "cartesian_positions_angstrom": [[-1.588, -0.913, -14.166], [-3.98, -2.294, -14.167], [-1.59, 1.847, -14.167], [-3.983, 0.463, -14.164], [-3.187, 1.843, -11.931], [-0.81, 3.226, -11.837], [-0.796, 0.444, -11.845], [-3.175, -0.914, -11.835], [-1.588, -0.915, -9.946], [-4.782, -0.923, -9.975], [-1.593, 4.602, -8.085], [-4.782, -0.921, -8.106], [-3.188, 1.84, -8.095], [-4.723, 2.728, -7.463], [-3.188, 0.067, -7.464], [-1.651, 2.727, -7.464], [-3.19, -0.008, -5.506], [-0.006, 0.005, -5.506], [-1.586, 2.764, -5.507], [0.0, 1.841, -4.869], [-1.594, -0.92, -4.872], [-3.188, 1.841, -4.878], [0.0, 1.841, -2.917], [-1.594, -0.92, -2.917], [-3.188, 1.841, -2.917], [-3.188, 0.0, -2.277], [0.0, 0.0, -2.277], [-1.594, 2.761, -2.277], [-3.188, 0.0, -0.32], [0.0, 0.0, -0.32], [-1.594, 2.761, -0.32], [0.0, 1.841, 0.32], [-1.594, -0.92, 0.32], [-3.188, 1.841, 0.32], [0.0, 1.841, 2.277], [-1.594, -0.92, 2.277], [-3.188, 1.841, 2.277], [-3.188, 0.0, 2.917], [0.0, 0.0, 2.917], [-1.594, 2.761, 2.917], [-3.189, -0.001, 4.879], [-0.001, -0.001, 4.876], [-1.595, 2.76, 4.868], [-0.006, 1.841, 5.506], [-1.594, -0.927, 5.506], [-3.185, 1.844, 5.506], [-1.592, 4.589, 7.463], [-0.013, 1.841, 7.464], [-3.182, 1.847, 7.464], [-3.19, -0.003, 8.07], [-0.002, -0.003, 8.085], [-1.596, 2.759, 8.135], [-3.19, -0.005, 10.004], [-0.002, -0.005, 10.036], [-1.596, 2.757, 10.133], [-4.748, -0.937, 10.724], [-1.603, -0.887, 10.726], [-3.218, 1.81, 10.727], [-4.093, -1.312, 13.116], [-1.629, -0.134, 13.12], [-3.881, 1.407, 13.111], [-1.61, 2.746, 13.258], [-0.841, 1.346, 15.427], [-3.205, 2.797, 15.424], [-0.762, 4.113, 15.426], [-3.198, -0.008, 15.428], [-4.79, -2.769, 17.652], [-4.797, -0.01, 17.674], [-2.399, -1.386, 17.666], [-2.405, 1.374, 17.662], [-1.594, 2.76, 19.919], [-1.59, -0.004, 19.89], [-3.981, 1.384, 19.892], [-3.985, -1.38, 19.894]]}}, {"contact_face": "(100)", "contact_strains_percent": [0.2, -3.5], "area_angstrom2": 44.0, "formula": "Ga51N45Pt32Zn9", "electron_barrier_eV": 1.5, "hole_barrier_eV": 1.66, "interface_energy_J_per_m2": 0.68, "rough_electron_barrier_at_the_opposite_face_eV": 0.0, "k_mesh": [6, 4, 1], "largest_force_eV_per_angstrom": 0.105, "relaxation_settled": true, "thickest_mixed_layer_angstrom": 0.2, "contact_atoms": 41, "contact_atoms_over_3.6_angstrom_from_the_semiconductors": 26, "structure_from_the_learned_potential": {"lattice_angstrom": [[0.0, 5.523, 0.0], [-7.971, -2.761, 0.0], [2.256, 1.53, 39.522]], "species": ["Pt", "Pt", "Zn", "Pt", "Zn", "Zn", "Pt", "Pt", "Pt", "Pt", "Pt", "Pt", "Ga", "Ga", "Ga", "Ga", "Ga", "N", "N", "N", "N", "N", "Ga", "Ga", "Ga", "Ga", "Ga", "N", "N", "N", "N", "N", "Ga", "Ga", "Ga", "Ga", "Ga", "N", "N", "N", "N", "N", "Ga", "Ga", "Ga", "Ga", "Ga", "N", "N", "N", "N", "N", "Ga", "Ga", "Ga", "Ga", "Ga", "N", "N", "N", "N", "N", "Ga", "Ga", "Ga", "Ga", "Ga", "N", "N", "N", "N", "N", "Ga", "Ga", "Ga", "Ga", "Ga", "N", "N", "N", "N", "N", "Ga", "Ga", "Ga", "Ga", "Ga", "N", "N", "N", "N", "N", "Ga", "Ga", "Ga", "Ga", "Ga", "N", "N", "N", "N", "N", "Ga", "Ga", "Ga", "Ga", "Ga", "Pt", "Pt", "Pt", "Pt", "Pt", "Ga", "Pt", "Pt", "Zn", "Pt", "Zn", "Zn", "Pt", "Pt", "Pt", "Pt", "Pt", "Pt", "Zn", "Zn", "Zn", "Pt", "Pt", "Pt", "Pt", "Pt", "Pt", "Pt", "Pt", "Pt"], "cartesian_positions_angstrom": [[-5.553, 2.772, -16.482], [-2.869, 0.014, -16.468], [-0.236, 0.011, -16.473], [-0.247, 2.761, -16.432], [-5.55, 0.011, -16.467], [-2.896, 2.772, -16.408], [-4.24, -1.355, -14.434], [-4.247, 1.371, -14.414], [-6.904, 1.402, -14.399], [-6.896, -1.386, -14.376], [-1.582, 4.175, -14.348], [-1.583, 1.358, -14.34], [-3.057, 0.001, -12.705], [-0.128, 0.002, -12.688], [-5.154, 2.786, -12.668], [-5.999, 0.027, -12.64], [-1.569, 2.772, -12.476], [-3.166, -0.002, -10.746], [-4.822, 2.765, -10.741], [-0.011, -0.0, -10.733], [-6.331, 0.003, -10.719], [-1.588, 2.768, -10.62], [-3.225, 1.83, -10.064], [-4.752, -0.928, -10.047], [-7.926, -0.93, -10.05], [-6.392, 1.838, -10.043], [-1.591, 4.632, -10.015], [-3.197, 1.84, -8.131], [-4.771, -0.922, -8.118], [-7.958, -0.922, -8.121], [-6.38, 1.841, -8.116], [-1.592, 4.61, -8.098], [-1.593, 2.758, -7.463], [-6.368, 0.0, -7.451], [-4.783, 2.762, -7.451], [-3.188, 0.005, -7.443], [-7.966, -2.758, -7.44], [-6.375, 0.0, -5.518], [-3.188, 0.002, -5.513], [-4.782, 2.762, -5.519], [0.002, 0.0, -5.512], [-1.593, 2.76, -5.526], [0.001, 1.843, -4.86], [-4.782, -0.92, -4.859], [-6.374, 1.841, -4.859], [-1.593, 4.601, -4.861], [-3.186, 1.843, -4.86], [0.0, 1.841, -2.917], [-4.783, -0.92, -2.917], [-6.377, 1.841, -2.917], [-1.594, 4.602, -2.917], [-3.188, 1.841, -2.917], [-6.377, 0.0, -2.277], [-3.188, 0.0, -2.277], [-4.783, 2.761, -2.277], [0.0, 0.0, -2.277], [-1.594, 2.761, -2.277], [-6.377, 0.0, -0.32], [-3.188, 0.0, -0.32], [-4.783, 2.761, -0.32], [0.0, 0.0, -0.32], [-1.594, 2.761, -0.32], [0.0, 1.841, 0.32], [-4.783, -0.92, 0.32], [-6.377, 1.841, 0.32], [-1.594, 4.602, 0.32], [-3.188, 1.841, 0.32], [0.0, 1.841, 2.277], [-4.783, -0.92, 2.277], [-6.377, 1.841, 2.277], [-1.594, 4.602, 2.277], [-3.188, 1.841, 2.277], [-6.377, 0.0, 2.917], [-3.188, 0.0, 2.917], [-4.783, 2.761, 2.917], [0.0, 0.0, 2.917], [-1.594, 2.761, 2.917], [-6.375, 0.0, 4.872], [-3.193, 0.001, 4.873], [-4.783, 2.763, 4.87], [0.001, -0.003, 4.869], [-1.599, 2.76, 4.87], [-0.0, 1.841, 5.498], [-4.784, -0.923, 5.516], [-6.374, 1.842, 5.509], [-1.596, 4.603, 5.502], [-3.194, 1.843, 5.513], [-7.97, -0.92, 7.444], [-1.596, 4.603, 7.454], [-6.376, 1.845, 7.463], [-3.196, 1.845, 7.473], [-4.787, -0.928, 7.477], [-1.586, 2.761, 8.083], [-3.188, -0.0, 8.091], [-7.974, -2.755, 8.088], [-6.387, 0.006, 8.093], [-4.791, 2.756, 8.131], [-0.018, 0.007, 10.032], [-6.387, 0.012, 10.038], [-1.571, 2.759, 10.033], [-3.19, 0.003, 10.051], [-4.792, 2.754, 10.121], [-4.799, -0.883, 10.696], [-1.589, 4.587, 10.702], [-3.153, 1.833, 10.713], [-6.437, 1.836, 10.773], [-7.96, -0.924, 10.768], [-7.101, -2.171, 12.959], [-2.223, 2.483, 12.986], [-7.501, 0.598, 12.995], [-4.775, -0.034, 13.083], [-1.823, -0.234, 13.092], [-4.632, 2.909, 13.135], [-5.896, 1.703, 15.01], [-0.648, 1.577, 15.049], [-3.283, 1.304, 15.08], [-3.318, 4.12, 15.07], [-6.014, -1.058, 15.157], [-0.613, 4.325, 15.162], [-4.625, 0.148, 17.047], [-1.982, 2.871, 17.093], [-7.256, 2.983, 17.081], [-7.304, 0.227, 17.082], [-4.617, 2.901, 17.116], [-1.945, 0.114, 17.081], [-5.949, -1.198, 19.07], [-3.292, 1.507, 19.076], [-0.636, 4.312, 19.07], [-5.949, 1.545, 19.071], [-3.295, 4.286, 19.072], [-0.635, 1.543, 19.086], [-4.623, 0.157, 21.061], [-1.962, 2.918, 21.067], [-7.273, 2.916, 21.07], [-7.28, 0.166, 21.064], [-4.622, 2.91, 21.065], [-1.959, 0.153, 21.064]]}, "structure_relaxed_in_r2scan": {"lattice_angstrom": [[0.0, 5.523, 0.0], [-7.971, -2.761, 0.0], [2.248, 1.52, 39.501]], "species": ["Pt", "Pt", "Zn", "Pt", "Zn", "Zn", "Pt", "Pt", "Pt", "Pt", "Pt", "Pt", "Ga", "Ga", "Ga", "Ga", "Ga", "N", "N", "N", "N", "N", "Ga", "Ga", "Ga", "Ga", "Ga", "N", "N", "N", "N", "N", "Ga", "Ga", "Ga", "Ga", "Ga", "N", "N", "N", "N", "N", "Ga", "Ga", "Ga", "Ga", "Ga", "N", "N", "N", "N", "N", "Ga", "Ga", "Ga", "Ga", "Ga", "N", "N", "N", "N", "N", "Ga", "Ga", "Ga", "Ga", "Ga", "N", "N", "N", "N", "N", "Ga", "Ga", "Ga", "Ga", "Ga", "N", "N", "N", "N", "N", "Ga", "Ga", "Ga", "Ga", "Ga", "N", "N", "N", "N", "N", "Ga", "Ga", "Ga", "Ga", "Ga", "N", "N", "N", "N", "N", "Ga", "Ga", "Ga", "Ga", "Ga", "Pt", "Pt", "Pt", "Pt", "Pt", "Ga", "Pt", "Pt", "Zn", "Pt", "Zn", "Zn", "Pt", "Pt", "Pt", "Pt", "Pt", "Pt", "Zn", "Zn", "Zn", "Pt", "Pt", "Pt", "Pt", "Pt", "Pt", "Pt", "Pt", "Pt"], "cartesian_positions_angstrom": [[-5.566, 2.774, -16.472], [-2.852, 0.008, -16.465], [-0.229, -0.007, -16.498], [-0.221, 2.741, -16.412], [-5.537, 0.011, -16.494], [-2.879, 2.763, -16.438], [-4.217, -1.365, -14.469], [-4.223, 1.37, -14.434], [-6.884, 1.399, -14.406], [-6.873, -1.39, -14.34], [-1.566, 4.172, -14.341], [-1.562, 1.353, -14.34], [-3.062, -0.006, -12.72], [-0.128, -0.01, -12.694], [-5.124, 2.789, -12.686], [-6.002, 0.04, -12.626], [-1.627, 2.764, -12.472], [-3.174, -0.005, -10.736], [-4.828, 2.765, -10.73], [-0.018, -0.003, -10.718], [-6.345, 0.006, -10.689], [-1.598, 2.766, -10.597], [-3.234, 1.826, -10.067], [-4.762, -0.929, -10.052], [-7.938, -0.934, -10.053], [-6.401, 1.84, -10.045], [-1.597, 4.63, -10.018], [-3.204, 1.837, -8.119], [-4.775, -0.924, -8.108], [-7.964, -0.923, -8.108], [-6.385, 1.842, -8.102], [-1.597, 4.61, -8.086], [-1.598, 2.757, -7.47], [-6.374, -0.001, -7.458], [-4.788, 2.761, -7.454], [-3.193, 0.004, -7.446], [-7.971, -2.758, -7.443], [-6.376, -0.0, -5.514], [-3.19, 0.002, -5.507], [-4.784, 2.762, -5.512], [-0.0, 0.0, -5.505], [-1.596, 2.759, -5.521], [-0.002, 1.843, -4.862], [-4.784, -0.92, -4.86], [-6.377, 1.84, -4.86], [-1.596, 4.6, -4.862], [-3.188, 1.842, -4.861], [0.0, 1.841, -2.917], [-4.783, -0.92, -2.917], [-6.377, 1.841, -2.917], [-1.594, 4.602, -2.917], [-3.188, 1.841, -2.917], [-6.377, 0.0, -2.277], [-3.188, 0.0, -2.277], [-4.783, 2.761, -2.277], [0.0, 0.0, -2.277], [-1.594, 2.761, -2.277], [-6.377, 0.0, -0.32], [-3.188, 0.0, -0.32], [-4.783, 2.761, -0.32], [0.0, 0.0, -0.32], [-1.594, 2.761, -0.32], [0.0, 1.841, 0.32], [-4.783, -0.92, 0.32], [-6.377, 1.841, 0.32], [-1.594, 4.602, 0.32], [-3.188, 1.841, 0.32], [0.0, 1.841, 2.277], [-4.783, -0.92, 2.277], [-6.377, 1.841, 2.277], [-1.594, 4.602, 2.277], [-3.188, 1.841, 2.277], [-6.377, 0.0, 2.917], [-3.188, 0.0, 2.917], [-4.783, 2.761, 2.917], [0.0, 0.0, 2.917], [-1.594, 2.761, 2.917], [-6.377, 0.01, 4.866], [-3.194, 0.01, 4.87], [-4.786, 2.77, 4.865], [-0.001, 0.007, 4.864], [-1.6, 2.769, 4.865], [-0.002, 1.85, 5.501], [-4.788, -0.915, 5.516], [-6.377, 1.852, 5.512], [-1.597, 4.612, 5.505], [-3.196, 1.853, 5.514], [-7.975, -0.903, 7.444], [-1.599, 4.62, 7.453], [-6.381, 1.862, 7.461], [-3.2, 1.864, 7.469], [-4.793, -0.91, 7.47], [-1.59, 2.777, 8.09], [-3.196, 0.017, 8.09], [-7.976, -2.737, 8.097], [-6.392, 0.023, 8.102], [-4.797, 2.776, 8.136], [-0.026, 0.032, 10.038], [-6.394, 0.032, 10.041], [-1.57, 2.785, 10.04], [-3.198, 0.028, 10.041], [-4.802, 2.78, 10.114], [-4.803, -0.859, 10.725], [-1.604, 4.62, 10.701], [-3.168, 1.86, 10.706], [-6.441, 1.854, 10.797], [-7.958, -0.903, 10.809], [-7.089, -2.29, 12.976], [-2.199, 2.486, 12.961], [-7.466, 0.498, 13.02], [-4.773, -0.067, 13.109], [-1.816, -0.256, 13.103], [-4.619, 2.884, 13.156], [-5.871, 1.632, 15.01], [-0.64, 1.543, 15.008], [-3.259, 1.312, 15.085], [-3.3, 4.118, 15.055], [-6.007, -1.15, 15.186], [-0.598, 4.282, 15.194], [-4.611, 0.132, 17.025], [-1.96, 2.889, 17.096], [-7.275, 2.92, 17.077], [-7.282, 0.159, 17.095], [-4.616, 2.894, 17.11], [-1.95, 0.141, 17.091], [-5.95, -1.241, 19.074], [-3.29, 1.522, 19.074], [-0.634, 4.289, 19.079], [-5.942, 1.504, 19.046], [-3.294, 4.304, 19.055], [-0.637, 1.525, 19.079], [-4.624, 0.144, 21.036], [-1.964, 2.91, 21.051], [-7.264, 2.894, 21.049], [-7.278, 0.156, 21.046], [-4.62, 2.895, 21.026], [-1.955, 0.14, 21.05]]}}], "notes_on_the_results": {"known_limit": "This design's search didn't favour stoichiometric faces.", "notes": ["the chemical potentials given are in the middle of the range that the two crystals allow; the search could add or remove atoms at those, as if from a reservoir, and the interface energy includes what that gained; had the two crystals been their only source, with pure elements left over, the same cells would give about 1.4 J/m², or less if those elements reacted in turn"]}, "run_times": ["structure search with the learned potential PET-MAD, 2 runs (74 to 137 atoms): 428 to 731 s each on 16 vCPUs (AMD EPYC, Intel Xeon).", "r²SCAN relaxation in our DFT code, 2 runs (74 to 137 atoms): 126 to 241 s each on 16 vCPUs (AMD EPYC).", "r²SCAN single point in our DFT code (74 atoms): 176 s on 16 vCPUs (AMD EPYC).", "r²SCAN single point in our DFT code (137 atoms): 252 s on 16 vCPUs (AMD EPYC)."]}